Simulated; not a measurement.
{"formula": "SmCrO3", "space_group": "Pnma", "property": "effective masses", "method": {"name": "r²SCAN+U without spin–orbit coupling or phonons, as the bare bands' conductivity masses, averaged over each edge's carriers at 300 K", "program": "Our DFT code and BoltzTraP2 26.3.1"}, "notes": ["A carrier's mass is the harmonic mean over directions.", "The distance to the next band is the least at one k-point, among the states within 0.1 eV of the edge.", "Real 4f levels, which are left out, can lie within the gap, and then take the place of a band edge.", "The moments are held in their order, which a real crystal may have lost at 300 K. Another order, even of nearly the same energy, can halve or double a heavy mass.", "These masses can depend strongly on the U, and with the same U two codes differed by a quarter in one of our tests. Real carriers in such a crystal may hop as small polarons, which are left out.", "Coordinates of k are in the reciprocal axes of the conventional cell.", "The remaining notes are on the crystal's structure and ground state.", "Sm is calculated as trivalent, with its 4f electrons held in the core, so their moment and levels are left out. Its PAW file is pslibrary's, regenerated with an added f projector that was set by agreement with VASP.", "Sm's empty 4f level may really lie below the conduction band, and narrow the gap.", "In our tests on oxides, the gap in r²SCAN with a U missed measured ones by 0.5 eV on average, and was about as often too wide as too narrow.", "r²SCAN+U can choose the wrong magnetic order, or give one to a crystal that really has none."], "caution": "Some of these results are doubtful; see the notes after them.", "values": {"electron_mass_mₑ": 1.2, "electron_masses_by_direction_mₑ": {"along c": 1.2, "along a": 1.2, "along b": 1.2}, "electron_density_of_states_mass_mₑ": 4.1, "effective_density_of_conduction_states_at_300_K_per_cm3": 2.1e+20, "conduction_bottom_at": "Γ", "distance_to_the_next_conduction_band_of_its_spin_eV": 0.0, "hole_mass_mₑ": 3.8, "hole_masses_by_direction_mₑ": {"along a": 3.4, "along b": 3.9, "along c": 4.1}, "hole_density_of_states_mass_mₑ": 7.1, "effective_density_of_valence_states_at_300_K_per_cm3": 4.7e+20, "valence_top_at": "zone-boundary point k = (0.5, 0, 0.5)", "distance_to_the_next_valence_band_of_its_spin_eV": 0.0}, "structure": {"cell": {"a": 5.534, "b": 7.648, "c": 5.35}, "sites": [["Sm", "4c", 0.0565, 0.25, 0.4862], ["Cr", "4a", 0, 0, 0], ["O", "4c", 0.475, 0.25, 0.5904], ["O", "8d", 0.205, 0.5475, 0.7027]], "relaxed_in": "r²SCAN+U (U = 1 eV on Cr)", "starting_structure": "a calculated one from the Materials Project"}, "ground_state": {"method": "r²SCAN+U", "program": "our DFT code", "energy_above_hull_meV_per_atom": 0, "magnetic_order_without_4f_moments": "antiferromagnetic"}, "notes_on_the_results": {"notes": ["Two bands of one spin meet at the valence top.", "The remaining notes are on the crystal's structure and ground state.", "Learned potentials relaxed some other structures of this formula and put them higher, and DFT didn't calculate them, so one may still be lower."], "on_the_method": {"known_error": "We have no test on magnets or on bands as narrow as its holes', whose masses depend strongly on the functional and the U, and whose real carriers often hop as small polarons."}}, "run_times": {"this_property": ["Our DFT code, r²SCAN+U single point with band energies, 6 runs (20 atoms, 200 k-points, spin-polarised): from 23 s (bands at 49 k-points) to 56 s (bands at 320 k-points) on 16 vCPUs (AMD EPYC), summing to 4.0 min.", "BoltzTraP2, band interpolation and Boltzmann transport (20 atoms, 18 bands, 643 irreducible k-points): 41 s on 4 vCPUs (AMD EPYC).", "Together these used 67 vCPU-minutes."]}}